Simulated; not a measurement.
{"formula": "C5H11Cl3GaN", "space_group": "P-1", "property": "orbital make-up of the electronic states", "method": {"name": "r²SCAN+rVV10, with Löwdin's projections of the states", "program": "our DFT code", "known_error": "In our tests on 61 crystals, our DFT code and VASP agreed within 0.05 eV on a centre and 1 point on a share nine times in ten, but another choice of orbitals often changes a share by 10 to 60% of itself, and typically moves a centre by 0.1 eV, or by 0.3 for an early metal's d and 0.7 for a metal's p."}, "notes": ["Our DFT code projects the states on free atoms' orbitals, made orthogonal by Löwdin's method, and our own script averages over energy, so counts and shares are approximate.", "A shell's centre is the mean energy of the middle 80% of its filled states, over all its element's atoms, and its marks are the means around their 10% and 90% points. Its count includes its share of the bonds, so a formally empty shell has one too.", "What a shell has below the lowest energy that is counted, as in the 2s bands of N, O and F, is left out, so its count can be short.", "Energies are from the valence-band top, and states are counted down to −12 eV, or −17 for Ga 4s. A shell may have gaps between its marks, so its centre is a mean and needn't be a level. Weight in a distant band can pull a mark far out, and the centre too.", "The shares of the highest filled and the lowest empty state are means over any states that are degenerate with them. Those within 0.3 eV can differ, since a flatter band nearby can outweigh that state.", "The rest of the states lies in shells that aren't named, such as most elements' outer s, or in no orbital, as between the atoms.", "The remaining notes are on the crystal's structure and ground state.", "In a crystal of molecules, the gap in r²SCAN+rVV10 was typically 35 to 45% narrower than by G₀W₀ in our tests."], "structure": {"cell": {"a": 6.586, "b": 8.234, "c": 9.187, "alpha": 83.26, "beta": 82.33, "gamma": 80.23}, "sites": [["N", "2i", 0.1805, 0.39, 0.297], ["H", "2i", 0.0774, 0.6489, 0.7983], ["H", "2i", 0.0749, 0.0763, 0.313], ["H", "2i", 0.1177, 0.3467, 0.3994], ["H", "2i", 0.0819, 0.0731, 0.1208], ["H", "2i", 0.1509, 0.3618, 0.0775], ["H", "2i", 0.3588, 0.8747, 0.7055], ["H", "2i", 0.4167, 0.1083, 0.4189], ["H", "2i", 0.4214, 0.939, 0.2127], ["H", "2i", 0.4638, 0.4011, 0.3737], ["H", "2i", 0.475, 0.3948, 0.1806], ["H", "2i", 0.4499, 0.1106, 0.0829], ["Ga", "2i", 0.0971, 0.6336, 0.2741], ["C", "2i", 0.09, 0.3112, 0.187], ["C", "2i", 0.147, 0.1242, 0.2056], ["C", "2i", 0.3816, 0.0731, 0.1946], ["C", "2i", 0.4112, 0.3422, 0.2883], ["C", "2i", 0.4718, 0.1551, 0.3063], ["Cl", "2i", 0.2065, 0.7289, 0.4556], ["Cl", "2i", 0.2383, 0.315, 0.706], ["Cl", "2i", 0.2466, 0.7127, 0.0602]], "relaxed_in": "r²SCAN+rVV10", "starting_structure": "a measured one from the Crystallography Open Database"}, "values": {"filled_shells": {"N 2p": {"electrons_per_atom": 3.7, "centre_eV": -4.78, "lower_mark_eV": -9.0, "upper_mark_eV": -0.7}, "H 1s": {"electrons_per_atom": 0.7, "centre_eV": -3.68, "lower_mark_eV": -9.0, "upper_mark_eV": -0.6}, "Ga 4s": {"electrons_per_atom": 0.8, "centre_eV": -7.14, "lower_mark_eV": -14.3, "upper_mark_eV": -3.8}, "Ga 4p": {"electrons_per_atom": 0.9, "centre_eV": -2.26, "lower_mark_eV": -4.3, "upper_mark_eV": -0.9}, "C 2p": {"electrons_per_atom": 3.1, "centre_eV": -3.2, "lower_mark_eV": -7.4, "upper_mark_eV": -0.5}, "Cl 3p": {"electrons_per_atom": 5.4, "centre_eV": -1.07, "lower_mark_eV": -3.0, "upper_mark_eV": -0.3}}, "shares_within_0.3_eV_of_the_valence_band_top_percent": {"Cl 3p": 52, "C 2p": 27, "H 1s": 10, "N 2p": 10, "Ga 4p": 1, "the rest": 2}, "shares_within_0.3_eV_of_the_conduction_band_bottom_percent": {"Ga 4s": 42, "Cl 3p": 23, "H 1s": 10, "C 2p": 3, "N 2p": 2, "Ga 4p": 2, "the rest": 17}, "shares_of_the_highest_filled_state_percent": {"Cl 3p": 36, "C 2p": 35, "N 2p": 14, "H 1s": 11, "Ga 4p": 1, "the rest": 2}, "shares_of_the_lowest_empty_state_percent": {"Ga 4s": 38, "Cl 3p": 20, "H 1s": 16, "C 2p": 3, "N 2p": 2, "Ga 4p": 2, "the rest": 19}}, "ground_state": {"method": "r²SCAN+rVV10", "program": "our DFT code", "energy_above_hull_meV_per_atom": 58, "magnetic_order": "none"}, "run_times": {"this_property": ["Our DFT code, r²SCAN+rVV10 single point with density of states (42 atoms, 36 k-points, 378-point k-mesh for the density of states): 76 s on 16 vCPUs (AMD EPYC)."]}}